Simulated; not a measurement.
{"formula": "PaIrS4", "space_group": "Cccm", "property": "refractive index and optical absorption", "method": {"name": "r²SCAN by independent particles, moved to HSE06's gap, without excitons, local fields, phonons or spin–orbit coupling", "program": "dft", "known_error": "In our tests on 54 crystals with direct gaps over 1.2 eV, it missed the refractive index measured below the gap by 3% on average, while Abbe numbers were about a quarter too high, and absorption near the edge was often only half the measured."}, "notes": ["If p, d or f levels of Pa and Ir form a band edge, spin–orbit coupling mixes them, which can brighten a weak or forbidden transition, though not one that parity forbids, and can shrink the spread between polarisations. r²SCAN misplaces the f levels of Pa, so the transitions from or to them are unreliable.", "The onsets share the error of HSE06's gap. In our three tests on gaps that end in an empty f level, HSE06 without spin–orbit coupling lay 0 to 1.1 eV above the measured optical gap.", "The remaining notes are on the crystal's structure and ground state.", "Few compounds of Pa have been made, so a missing competing phase is likelier than usual."], "caution": "Some of these results are doubtful; see the notes after them.", "structure": {"cell": {"a": 7.687, "b": 9.59, "c": 7.274}, "sites": [["Pa", "4e", 0.25, 0.25, 0], ["Ir", "4a", 0, 0, 0.25], ["S", "8h", 0, 0.2532, 0.25], ["S", "8l", 0.2047, 0.9797, 0]], "relaxed_in": "r²SCAN", "starting_structure": "a calculated one from the Alexandria database"}, "values": {"refractive_index_at_long_wavelengths": 3.01, "electronic_permittivity": 9.03, "refractive_index_at_589_nm": 3.7, "refractive_index_at_589_nm_by_polarisation": {"along a": 3.59, "along b": 3.44, "along c": 4.04}, "birefringence_at_long_wavelengths": 0.199, "birefringence_at_589_nm": 0.593, "abbe_number": null, "onset_of_direct_absorption_at_1_per_μm_eV": 2.07, "onset_above_band_gap_eV": 0.44, "onset_of_direct_absorption_at_10_per_μm_eV": 2.31, "direct_absorption_at_589_nm_per_μm": 1.8, "efficiency_of_an_ideal_solar_cell_0.5_μm_thick_by_direct_absorption_percent": 18.9}, "ground_state": {"method": "r²SCAN", "program": "dft", "energy_above_hull_meV_per_atom": 33, "magnetic_order": "none"}, "notes_on_the_results": {"notes": ["Every transition is moved up by 0.74 eV, which makes the least direct gap 1.66 eV, as in HSE06. The band gap in HSE06 is 1.63 eV, and without phonons nothing is absorbed between the two.", "The transition across r²SCAN's least direct gap, at Γ, is weak: its Kane energy 2|p|²/m is 0.04 eV, as a mean over polarisations (0.11 along a, 0.00 along b and 0.00 along c). The first transition at that point whose mean Kane energy is 1 eV or more lies 1.96 eV higher.", "Direct absorption that is under 1 per μm, but can still matter in a thick piece, begins at the least direct gap of 1.66 eV.", "Some polarisation reaches 1 per μm at 2.02 eV, and at 2.15 eV all of them do, a spread of 0.13 eV. By axis, it is first reached at 2.02 eV along a, 2.15 eV along b and 2.06 eV along c.", "Up to 9 eV, the mean ε₂, smoothed by 0.1 eV, has peaks of 9.7 at 3.5 eV, 9.2 at 4.1 eV, 10 at 4.8 eV and 7.6 at 6.6 eV.", "Light of 589 nm lies above the direct gap, so the index there is the real part of a complex one, which we haven't tested and which can change fast with the wavelength. The mean index rises by 0.1400 from 656 to 486 nm, for an Abbe number of 19.3, which doesn't count, since the crystal absorbs at or near those wavelengths.", "Sunlight (AM1.5G) offers 24.6 mA/cm² above the band gap of 1.63 eV, of which a film 500 nm thick on a mirror, with no reflection at its front, absorbs 15.6. With only the radiative loss of a perfect absorber with that gap, a film's efficiency would be 18.9%.", "Spin–orbit coupling, which is left out, widens the least direct gap by 0.07 eV, and may move the onsets by as much.", "The remaining notes are on the crystal's structure and ground state.", "At its size, the gap in r²SCAN is typically 20 to 40% too narrow, by our tests, and can be under half the real one."]}, "run_times": {"this_property": ["HSE06 single point with band energies (12 atoms, 64 k-points, bands at 2 k-points): 2.6 min on 16 vCPUs (Intel Xeon).", "r²SCAN single point with independent-particle optics (12 atoms, 128 k-points, 64-point k-mesh for the optics, 139 bands, k·p interpolation between the k-points): 1.7 min on 4 vCPUs (Intel Xeon).", "r²SCAN single point with independent-particle optics (12 atoms, 128 k-points, 1 k-point for the optics, 52 empty bands): 48 s on 4 vCPUs (Intel Xeon).", "Together these used 52 vCPU-minutes."]}}